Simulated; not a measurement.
{"material": "amorphous Nb₀.₉Si₀.₁O₂.₄₅ on monolayer MoSe₂", "family": "amorphous insulators on monolayer channels", "design": {"channel": "MoSe2", "host": "Nb", "guest": "Si", "share": 0.1, "nitrogen": 0}, "what": "one cell of amorphous Nb₀.₉Si₀.₁O₂.₄₅", "formula": "Nb26O71Si3", "method": "Quenched from the melt with the learned potential PET-MAD, which also gave the vibrations, and relaxed with its cell in r²SCAN (our DFT code). The gap with vibrations is from one snapshot, so its difference from the gap at rest is noisy. A gap is at Γ. It passes over one filled level for every 20 anions, and up to as many empty ones that are spread over fewer than ten atoms. The number of empty levels that are passed over is 0 in r²SCAN, 0 in HSE06, and in dielectric-dependent PBE0 0 at rest and 1 in the snapshot. So those four gaps may not all end on the same level. With no empty level passed over in each, and the same filled ones, the gaps would be 3.37, 4.40, 5.14 and 4.72 eV. Our DFT code is version 0.2.0, and VASP is version 6.6.1, in our patched build r10. PET-MAD gives forces in two ways, as the gradient of its energy and by a quicker direct prediction, which needn't agree with it. This cell was quenched with the gradient, and the glasses in the method's own check against measurements with the direct forces. The optical permittivity is from r²SCAN in VASP.", "check_against_measurements": {"summary": "This method failed its check, against 20 barriers for holes by photoemission on MoS₂ and WS₂ of one or more layers. A change of insulator was 1.31 eV off (root mean square), where 0.5 was allowed and predicting no change gives 1.28. The values were 1.0 eV off, and the worst, one each of TiO₂ and ZnO, 2.5 eV. Three changes of channel on silica were 0.95 eV off, against 0.57. Six conduction edges by internal photoemission were from 0.4 eV too low to 1.4 eV too high. These figures are from before hydrogen was tethered to the anions in the melt. The channel's gap, which the barrier for electrons subtracts, is unchecked, as are the density, the permittivity and the bonds.", "properties": {}}, "caveats": ["By our own rule, a cell is partly crystallised if its cations' strongest Bragg peak is over half a perfect crystal's. Glassy ones have 0.15 to 0.4 of it, and some lie between.", "The hybrid's gaps of these glasses can miss those of real films by about 2 eV either way. Silica's is 9.9 eV against a measured 8.9 (Afanas'ev and Stesmans, 2000)."], "quench_ps": 13.8, "partly_crystallised": false, "density_g_cm3": 3.767, "optical_permittivity_zz": 4.047, "gap_ev": {"r2scan": 3.37, "hse06": 4.404, "dielectric_dependent_pbe0": 5.141, "dielectric_dependent_pbe0_with_vibrations": 4.955}, "cations": {"Nb": {"anions_around": 5.269, "median_bond_angstrom": 1.927}, "Si": {"anions_around": 4.0, "median_bond_angstrom": 1.63}}, "largest_force_left_ev_angstrom": 0.063, "structure_from_learned_potential": {"lattice_angstrom": [[11.726, 0.0, 0.0], [0.0, 11.726, 0.0], [0.0, 0.0, 11.726]], "sites_fractional": [["Nb", 0.4809, 0.1308, 0.6567], ["O", 0.028, 0.6248, 0.3996], ["O", 0.4619, 0.502, 0.5321], ["O", 0.4339, 0.8453, 0.9755], ["Nb", 0.5209, 0.5429, 0.0785], ["Nb", 0.1333, 0.626, 0.2865], ["Si", 0.2031, 0.1737, 0.2902], ["Nb", 0.2394, 0.2393, 0.5702], ["O", 0.7546, 0.8289, 0.1068], ["O", 0.108, 0.4967, 0.1883], ["O", 0.7936, 0.171, 0.1248], ["Nb", 0.7163, 0.5134, 0.3039], ["O", 0.8636, 0.1757, 0.8572], ["O", 0.6187, 0.5147, 0.6952], ["O", 0.5657, 0.7798, 0.7118], ["Si", 0.965, 0.4347, 0.714], ["Nb", 0.9177, 0.8204, 0.1291], ["O", 0.4663, 0.9714, 0.64], ["Nb", 0.4023, 0.8186, 0.6686], ["O", 0.0299, 0.9396, 0.1257], ["O", 0.9287, 0.821, 0.9515], ["O", 0.3965, 0.716, 0.5551], ["O", 0.1812, 0.0371, 0.2781], ["O", 0.4702, 0.0896, 0.8515], ["O", 0.0805, 0.1257, 0.8318], ["Nb", 0.8152, 0.7819, 0.4211], ["O", 0.6295, 0.1281, 0.5864], ["O", 0.8626, 0.0792, 0.6181], ["Nb", 0.745, 0.207, 0.2718], ["Nb", 0.4478, 0.2936, 0.1663], ["Nb", 0.221, 0.4314, 0.8202], ["O", 0.3494, 0.742, 0.8002], ["O", 0.1834, 0.6721, 0.5667], ["O", 0.3038, 0.1323, 0.7018], ["Nb", 0.2951, 0.7079, 0.9496], ["Nb", 0.1934, 0.0252, 0.7558], ["O", 0.5852, 0.2615, 0.2275], ["Nb", 0.618, 0.5614, 0.532], ["O", 0.5813, 0.5582, 0.9302], ["O", 0.994, 0.6934, 0.1607], ["Nb", 0.7081, 0.5273, 0.8229], ["O", 0.7475, 0.6856, 0.826], ["O", 0.0516, 0.445, 0.8181], ["O", 0.7273, 0.4664, 0.4813], ["O", 0.757, 0.4035, 0.9191], ["O", 0.7834, 0.3623, 0.2881], ["Nb", 0.603, 0.8418, 0.0528], ["O", 0.0276, 0.9406, 0.7479], ["O", 0.1896, 0.323, 0.7011], ["O", 0.1808, 0.2051, 0.4218], ["O", 0.271, 0.9922, 0.8884], ["O", 0.0142, 0.4973, 0.5984], ["Nb", 0.4883, 0.2566, 0.8994], ["O", 0.5564, 0.7062, 0.1205], ["O", 0.6446, 0.2151, 0.9484], ["Nb", 0.9711, 0.1518, 0.7136], ["Nb", 0.4099, 0.0056, 0.987], ["O", 0.2007, 0.8035, 0.0338], ["O", 0.1886, 0.7825, 0.2647], ["O", 0.3291, 0.2204, 0.2523], ["O", 0.5294, 0.2634, 0.7434], ["O", 0.3999, 0.2061, 0.5385], ["O", 0.3078, 0.9902, 0.1107], ["O", 0.5481, 0.9856, 0.0903], ["O", 0.3747, 0.6152, 0.0506], ["O", 0.9325, 0.7792, 0.5239], ["Nb", 0.0793, 0.3607, 0.1039], ["O", 0.9428, 0.3031, 0.6763], ["Nb", 0.1812, 0.9123, 0.171], ["Nb", 0.7967, 0.2545, 0.9722], ["O", 0.2856, 0.5213, 0.6978], ["Nb", 0.3115, 0.5439, 0.5391], ["O", 0.6548, 0.1013, 0.3562], ["Nb", 0.0348, 0.6529, 0.5726], ["O", 0.7414, 0.9184, 0.468], ["O", 0.4143, 0.1811, 0.037], ["O", 0.8811, 0.8516, 0.291], ["Si", 0.6775, 0.8014, 0.7846], ["O", 0.6963, 0.7006, 0.5151], ["O", 0.2102, 0.5855, 0.899], ["O", 0.9354, 0.3359, 0.0481], ["O", 0.6484, 0.8685, 0.901], ["O", 0.5086, 0.3737, 0.0213], ["O", 0.4314, 0.4483, 0.1962], ["O", 0.5811, 0.5661, 0.3625], ["O", 0.8457, 0.4966, 0.739], ["O", 0.9973, 0.6997, 0.7281], ["O", 0.8479, 0.1655, 0.3955], ["Nb", 0.7493, 0.0754, 0.4928], ["O", 0.666, 0.5124, 0.1516], ["O", 0.2533, 0.9007, 0.6688], ["Nb", 0.931, 0.829, 0.7948], ["O", 0.1133, 0.2395, 0.2048], ["O", 0.8047, 0.643, 0.323], ["O", 0.1779, 0.3634, 0.9878], ["O", 0.2575, 0.396, 0.5132], ["O", 0.2544, 0.5802, 0.3732], ["O", 0.3567, 0.3518, 0.8606], ["O", 0.1057, 0.128, 0.6184], ["O", 0.787, 0.8699, 0.7305]]}, "structure_after_r2scan": {"lattice_angstrom": [[11.974, 0.193, -0.148], [0.193, 11.588, 0.199], [-0.148, 0.199, 11.558]], "sites_fractional": [["Nb", 0.4765, 0.1215, 0.6696], ["O", 0.0174, 0.613, 0.3882], ["O", 0.4596, 0.5161, 0.5195], ["O", 0.4337, 0.8372, 0.9841], ["Nb", 0.5345, 0.5263, 0.0834], ["Nb", 0.1201, 0.6223, 0.2755], ["Si", 0.2097, 0.1694, 0.2926], ["Nb", 0.2395, 0.2421, 0.5759], ["O", 0.7588, 0.8362, 0.0795], ["O", 0.1004, 0.4969, 0.1733], ["O", 0.795, 0.191, 0.1298], ["Nb", 0.7316, 0.5173, 0.3089], ["O", 0.8644, 0.1502, 0.8662], ["O", 0.6266, 0.519, 0.6841], ["O", 0.5619, 0.7725, 0.6943], ["Si", 0.9678, 0.4496, 0.7294], ["Nb", 0.9153, 0.8322, 0.1165], ["O", 0.442, 0.9654, 0.6359], ["Nb", 0.3962, 0.8121, 0.6678], ["O", 0.0302, 0.9461, 0.1144], ["O", 0.9302, 0.8251, 0.937], ["O", 0.3772, 0.7206, 0.5469], ["O", 0.1826, 0.0333, 0.2791], ["O", 0.4654, 0.0879, 0.8492], ["O", 0.0837, 0.1174, 0.8496], ["Nb", 0.7968, 0.8037, 0.4045], ["O", 0.6238, 0.0832, 0.6204], ["O", 0.8626, 0.1047, 0.619], ["Nb", 0.757, 0.2227, 0.2871], ["Nb", 0.4589, 0.2734, 0.176], ["Nb", 0.2307, 0.437, 0.8222], ["O", 0.3615, 0.735, 0.8068], ["O", 0.1695, 0.6687, 0.5524], ["O", 0.3, 0.1265, 0.7052], ["Nb", 0.3097, 0.7065, 0.9614], ["Nb", 0.1898, 0.0225, 0.7529], ["O", 0.593, 0.2182, 0.2363], ["Nb", 0.6125, 0.574, 0.5184], ["O", 0.578, 0.5407, 0.9272], ["O", 0.9876, 0.6995, 0.1537], ["Nb", 0.7041, 0.5279, 0.8214], ["O", 0.7299, 0.6885, 0.8371], ["O", 0.0656, 0.4715, 0.8205], ["O", 0.7357, 0.4833, 0.4821], ["O", 0.7529, 0.3945, 0.9154], ["O", 0.8179, 0.3668, 0.3034], ["Nb", 0.6051, 0.8356, 0.038], ["O", 0.0133, 0.9555, 0.7378], ["O", 0.1937, 0.3276, 0.7077], ["O", 0.1881, 0.1989, 0.4256], ["O", 0.2742, 0.9875, 0.8908], ["O", 0.9999, 0.5003, 0.5999], ["Nb", 0.496, 0.251, 0.9002], ["O", 0.5825, 0.6903, 0.1065], ["O", 0.6491, 0.2014, 0.9444], ["Nb", 0.9727, 0.1543, 0.7373], ["Nb", 0.4025, 0.0019, 0.9954], ["O", 0.2101, 0.7976, 0.0449], ["O", 0.1697, 0.7841, 0.2736], ["O", 0.3351, 0.2071, 0.2565], ["O", 0.5299, 0.2619, 0.7422], ["O", 0.3985, 0.2085, 0.5492], ["O", 0.3094, 0.9831, 0.1187], ["O", 0.5491, 0.9734, 0.0919], ["O", 0.3908, 0.6104, 0.0669], ["O", 0.9153, 0.7817, 0.5065], ["Nb", 0.0823, 0.3572, 0.0913], ["O", 0.95, 0.3124, 0.7141], ["Nb", 0.1757, 0.9108, 0.1721], ["Nb", 0.797, 0.2455, 0.9726], ["O", 0.2887, 0.5265, 0.6928], ["Nb", 0.3084, 0.5491, 0.5315], ["O", 0.6798, 0.2209, 0.442], ["Nb", 0.0239, 0.6537, 0.5581], ["O", 0.722, 0.9397, 0.4492], ["O", 0.421, 0.1714, 0.0396], ["O", 0.8681, 0.8668, 0.2741], ["Si", 0.6672, 0.8037, 0.7737], ["O", 0.6773, 0.716, 0.4925], ["O", 0.2297, 0.5845, 0.9088], ["O", 0.946, 0.3257, 0.0277], ["O", 0.627, 0.8804, 0.8799], ["O", 0.5189, 0.357, 0.0319], ["O", 0.4523, 0.4286, 0.2078], ["O", 0.5876, 0.5645, 0.3481], ["O", 0.8502, 0.5122, 0.7564], ["O", 0.9944, 0.7097, 0.7144], ["O", 0.8402, 0.1104, 0.3651], ["Nb", 0.7436, 0.0891, 0.5156], ["O", 0.6763, 0.4838, 0.1576], ["O", 0.2401, 0.8917, 0.6782], ["Nb", 0.9243, 0.8364, 0.7794], ["O", 0.121, 0.2417, 0.2052], ["O", 0.7946, 0.6597, 0.309], ["O", 0.1862, 0.3535, 0.983], ["O", 0.2589, 0.3974, 0.5141], ["O", 0.2436, 0.576, 0.3632], ["O", 0.3683, 0.3576, 0.8652], ["O", 0.1042, 0.1369, 0.6311], ["O", 0.7758, 0.8656, 0.7156]]}, "run_times": ["r²SCAN and HSE06 on the channel in our DFT code, 2 runs (3 to 12 atoms): 10 to 58 s each on 16 vCPUs (AMD EPYC).", "melt and quench of the film with PET-MAD, 16 runs (126 atoms): 2,004 to 3,536 s each on 4 vCPUs (AMD EPYC).", "relaxation of the sheet on the film with PET-MAD and D3, 16 runs (162 atoms): 391 to 1,200 s each on 4 vCPUs (AMD EPYC).", "r²SCAN+rVV10 relaxation of the stack in our DFT code, 16 runs (162 atoms): 89 to 270 s each on 16 vCPUs (AMD EPYC, Intel Xeon).", "melt, quench and vibrations of the glass with PET-MAD, on its energy's gradient, 6 runs (100 atoms): 3,051 to 4,441 s each on 4 vCPUs (AMD EPYC).", "r²SCAN relaxation of the glass in our DFT code, 6 runs (100 atoms): 142 to 610 s each on 16 vCPUs (AMD EPYC, Intel Xeon).", "levels of the glass in our DFT code, once with HSE06 and twice with dielectric-dependent PBE0, 6 runs (100 atoms): 265 to 625 s each on 16 vCPUs (AMD EPYC, Intel Xeon)."]}